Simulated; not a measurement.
{"formula": "Zr4CO", "space_group": "P2/m", "property": "surface energy and work function", "of": {"face": "(1 0 -1)", "terminations": ["Zr, with C at 0.31 Å beneath it as cut", "Zr, with O at 0.27 Å beneath it as cut"]}, "method": {"name": "r²SCAN on a slab", "program": "dft", "known_error": "In our r²SCAN tests on four faces of Fe and Ni, work functions were 0.25 to 1.0 eV too low, and Fe's mean surface energy matched measurement; other magnets' are untested."}, "notes": ["The slab was started in the crystal's magnetic order, and no other was tried at the face.", "The surface stress is rough: in our test on one face of a metal, it went from 0.8 to 1.9 N/m with the mesh and the thickness.", "The cut breaks 39.0 Zr–Zr (3.23 to 3.38 Å), 3.9 Zr–C (2.27 Å) and 3.9 Zr–O (2.32 Å) bonds per nm², for the two new faces together.", "The slab's two sides differ, so its energy and stress are their means, and any pair of numbers is in the order of the terminations.", "The slab is bare and stoichiometric. A learned potential (PET-OMat) chose its cut and starting positions, from which r²SCAN relaxed it, with its middle held. A reconstruction may have been missed, and no other thickness was tried."], "caution": "The crystal's structure or ground state is in some doubt; see the notes after the results.", "structure": {"cell": {"a": 5.304, "b": 3.318, "c": 5.691, "beta": 90.81}, "sites": [["Zr", "2m", 0.2469, 0, 0.6775], ["Zr", "2n", 0.2464, 0.5, 0.167], ["C", "1a", 0, 0, 0], ["O", "1f", 0, 0.5, 0.5]], "relaxed_in": "r²SCAN", "starting_structure": "a calculated one from the Alexandria database", "slab": {"atoms": 18, "thickness_A": 11.7, "surface_cell": {"a": 3.32, "b": 7.72, "gamma": 90.0}}}, "values": {"mean_surface_energy_J_per_m2": 1.84, "work_function_eV": [3.24, 2.9], "mean_tensile_surface_stress_averaged_over_directions_N_per_m": 1.8, "outer_atoms_move_out_from_slab_middle_A": [{"Zr": -0.16}, {"Zr": -0.15}]}, "ground_state": {"method": "r²SCAN", "program": "dft", "energy_above_hull_meV_per_atom": 68, "magnetic_order": "ferromagnetic", "kind_of_order_is_decided_in_this_method": false}, "notes_on_the_results": {"notes": ["The remaining notes are on the crystal's structure and ground state.", "The magnetic order is undecided, since the lowest states are too close to rank with confidence. DFT often gives a metal weak moments that the real one lacks, so this one's may not be real."]}, "run_times": {"this_property": ["The learned potential PET-OMat, first guess at the structure, which DFT may not use (6 atoms): 6 s on 4 vCPUs (AMD EPYC).", "The learned potential PET-OMat, screening and relaxations of candidate slabs, 3 runs (at most 96 atoms): from 24 s (1 face) to 3.9 min (13 faces) on 16 vCPUs (AMD EPYC), summing to 5.1 min.", "r²SCAN relaxation in a fixed cell, 4 runs (spin-polarised, cell with vacuum): from 27 s (12 atoms, 77 k-points, 5 steps) to 2.2 min (24 atoms, 44 k-points, 6 steps) on 16 vCPUs (AMD EPYC), summing to 4.0 min.", "r²SCAN single point, 8 runs (spin-polarised): from 25 s (6 atoms, 2,210 k-points) to 95 s (24 atoms, 102 k-points, cell with vacuum) on 16 vCPUs, summing to 7.7 min.", "Together these used 4.5 vCPU-hours.", "These runs were for 4 cuts of its faces together."]}}